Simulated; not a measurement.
{"formula": "HgInGaSe4", "space_group": "I-4", "property": "relaxed structure and formation energy", "method": {"name": "r²SCAN+rVV10", "program": "dft"}, "notes": ["A learned potential took the relaxation's first steps, and DFT finished it. No distortion of lower symmetry was looked for, except any that an order of spins or orbitals brings, so the crystal may be unstable against one.", "The values with spin–orbit coupling rest on a further run, with no atom moved. All the others leave it out.", "The hull is built from a list of measured and predicted phases of these elements, in the same method. Most of those were relaxed by a learned potential and then loosely by DFT, which in a few left the potential's cell as it was.", "Our list of phases has no other structure of this formula, so none was compared.", "The gap in r²SCAN+rVV10 is typically 20 to 30% too narrow, by our tests.", "With spin–orbit coupling a gap in r²SCAN+rVV10 is usually too narrow, so it needn't be nearer the real one than the gap without."], "structure": {"cell": {"a": 5.757, "c": 11.3}, "sites": [["Hg", "2a", 0, 0, 0], ["In", "2c", 0, 0.5, 0.25], ["Ga", "2b", 0, 0, 0.5], ["Se", "8g", 0.205, 0.2559, 0.6334]], "relaxed_in": "r²SCAN+rVV10", "before_relaxation": {"source": "a calculated one from the Open Quantum Materials Database", "space_group": "I-4", "cell": {"a": 5.879, "c": 11.521}, "sites": [["Hg", "2a", 0, 0, 0], ["In", "2c", 0, 0.5, 0.25], ["Ga", "2b", 0, 0, 0.5], ["Se", "8g", 0.2079, 0.2532, 0.6326]]}}, "values": {"formation_energy_eV_per_atom": -0.59, "energy_above_hull_meV_per_atom": 0, "cohesive_energy_eV_per_atom": 3.05, "band_gap_eV": 1.21, "gap_is_direct": true, "least_direct_gap_eV": 1.21, "density_g_per_cm3": 6.22, "volume_Å3_per_atom": 26.76, "magnetic_order": "none", "formation_energy_with_spin_orbit_eV_per_atom": -0.593, "band_gap_with_spin_orbit_eV": 1.09, "least_direct_gap_with_spin_orbit_eV": 1.09, "dimensions_of_bonding": 3, "is_polar": false, "nearest_neighbours_Å": {"Ga–Se": 2.42, "In–Se": 2.61, "Hg–Se": 2.67}, "neighbours": {"Hg": "4 Se at 2.67 Å [HgSe₄ tetrahedron]", "In": "4 Se at 2.61 Å [InSe₄ tetrahedron, angles 105 to 119°]", "Ga": "4 Se at 2.42 Å [GaSe₄ tetrahedron, angles 103 to 113°]", "Se": "1 Ga at 2.42 Å, 1 In at 2.61 Å and 1 Hg at 2.67 Å"}, "lowest_mixture_of_other_formulas": [{"formula": "HgGa2Se4", "space_group": "I-4", "share_of_atoms": 0.5, "formation_energy_eV_per_atom": -0.596, "structure_is_from": "the Materials Project"}, {"formula": "HgIn2Se4", "space_group": "I-4", "share_of_atoms": 0.5, "formation_energy_eV_per_atom": -0.576, "structure_is_from": "the Materials Project"}], "energy_above_that_mixture_meV_per_atom": -4}, "notes_on_the_results": {"notes": ["Through its 4 Se, Hg shares corners with 4 In and 4 Ga. Through its 4 Se, In shares corners with 4 Hg and 4 Ga. Through its 4 Se, Ga shares corners with 4 Hg and 4 In.", "The formation energy is relative to solid Hg, fcc In, α-Ga and trigonal Se.", "No moments survive from a start with parallel spins.", "The band gap is direct, at Γ."], "on_the_method": {"known_error": "On compounds with a large volume per atom in our tests, it missed measured formation enthalpies by 0.06 eV per atom and volumes by 1.7% on average. Its competing phases and elements may have used any of our builds. Put on one zero, their energies agreed within 0.13 meV per atom in nine of ten, but about one magnetic run in fifty ended in another state."}}, "run_times": {"relaxation_and_ground_state": ["The learned potential PET-MAD, first guess at the structure, which DFT may not use (7 atoms): 15 s on 4 vCPUs (AMD EPYC).", "r²SCAN+rVV10 single point, 3 runs (7 atoms): from 8 s (32 k-points) to 18 s (200 k-points) on 4 vCPUs (Intel Xeon), summing to 38 s.", "r²SCAN+rVV10 relaxation (7 atoms, 4×4×4 k-mesh, 6 steps): 14 s on 4 vCPUs (Intel Xeon).", "r²SCAN+rVV10 single point with band energies, 2 runs (7 atoms, 4×4×4 k-mesh): 8 s (bands at 3 k-points) and 10 s (bands at 62 k-points) on 4 vCPUs.", "r²SCAN+rVV10+SOC single point with band energies (7 atoms, 32 k-points, bands at 8 k-points): 24 s on 4 vCPUs (Intel Xeon).", "r²SCAN+rVV10+SOC single point with band energies (7 atoms, 32 k-points, with a search for the band edges over many further k-points): 8 s on 16 vCPUs (AMD EPYC).", "Together these used 9.4 vCPU-minutes."]}}